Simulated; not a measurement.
{"formula": "Np2H2BrCl3", "space_group": "Pm", "property": "relaxed structure and formation energy", "method": {"name": "r²SCAN+rVV10", "program": "dft", "known_error": "On compounds of Pa to Cm in our tests, with or without rVV10, it missed over 50 measured formation enthalpies by 0.07 to 0.08 eV per atom and 147 volumes by 2.2% on average."}, "notes": ["A learned potential took the relaxation's first steps, and DFT finished it. No distortion of lower symmetry was looked for, except any that an order of spins or orbitals brings, so the crystal may be unstable against one.", "The values with spin–orbit coupling rest on a further run, with no atom moved and the spins started along c. All the others leave it out. With Pa to Cm we haven't tested the coupling's effect on the formation energy against measurement, and it can differ much between functionals and between programs.", "The hull is built from a list of measured and predicted phases of these elements, in the same method. Most of those were relaxed by a learned potential and then loosely by DFT, which in a few left the potential's cell as it was.", "In our tests the cohesive energies of Th to Cm missed by up to 1 eV per atom.", "The formation energy leaves out zero-point energy, which matters with so much hydrogen.", "A label such as Np1 counts that element's sites, in the structure's order.", "Our list of phases has no other structure of this formula, so none was compared.", "A partly filled 5f shell has several states in r²SCAN, and a calculation can end in one that is up to 0.1 eV per atom above the lowest, with another gap and another ranking of the magnetic orders. An order of the 5f electrons can distort a crystal far more here than it really does: in our tests it strained a cubic one by 3.5%.", "The moments on neptunium are the spins alone, without the orbital moment, which opposes the spin and is usually as large or larger. The real moments on neptunium, and their order, may be quite different, or they may vanish.", "Neptunium has no stable isotope, so this crystal is radioactive.", "With spin–orbit coupling a gap in r²SCAN+rVV10 is usually too narrow, so it needn't be nearer the real one than the gap without.", "r²SCAN+rVV10 can choose the wrong magnetic order, or give one to a crystal that really has none."], "values": {"formation_energy_eV_per_atom": -1.806, "energy_above_hull_meV_per_atom": 0, "cohesive_energy_eV_per_atom": 4.3, "band_gap_eV": 1.72, "gap_is_direct": true, "least_direct_gap_eV": 1.72, "density_g_per_cm3": 6.3, "volume_Å3_per_atom": 21.82, "magnetic_order": "ferrimagnetic", "kind_of_order_is_decided_in_this_method": true, "net_moment_μB_per_formula_unit": 0.0, "formation_energy_with_spin_orbit_eV_per_atom": -1.751, "band_gap_with_spin_orbit_eV": 1.51, "dimensions_of_bonding": 2, "is_polar": true, "nearest_neighbours_Å": {"Np–H": 2.25, "H–Cl": 2.83, "Np–Cl": 2.83, "H–Br": 2.96}, "neighbours": {"Np1 and Np4": "3 H at 2.26 Å and 6 Cl at 2.83 to 2.92 Å", "Np2 and Np3": "3 H at 2.25 to 2.26 Å, 3 Cl at 2.86 to 2.87 Å and 3 Br at 3.00 to 3.01 Å", "H1, H2, H3 and H4": "3 Np at 2.25 to 2.26 Å", "Br1 and Br2": "3 H at 2.96 to 2.98 Å and 3 Np at 3.00 to 3.01 Å", "Cl1, Cl3, Cl5 and Cl6": "3 Np at 2.84 to 2.92 Å", "Cl2 and Cl4": "3 H at 2.83 to 2.86 Å and 3 Np at 2.83 to 2.91 Å"}, "shortest_distances_of_other_pairs_Å": {"Np–Np": 3.91}, "lowest_mixture_of_other_formulas": [{"formula": "NpCl3", "space_group": "P6_3/m", "share_of_atoms": 0.5, "formation_energy_eV_per_atom": -2.533, "structure_is_from": "the Materials Project"}, {"formula": "NpH3", "space_group": "Pm-3n", "share_of_atoms": 0.333, "formation_energy_eV_per_atom": -0.618, "structure_is_by_analogy": true}, {"formula": "NpBr3", "space_group": "P6_3/m", "share_of_atoms": 0.167, "formation_energy_eV_per_atom": -1.952, "structure_is_from": "the Materials Project"}], "energy_above_that_mixture_meV_per_atom": -9}, "structure": {"cell": {"a": 6.772, "b": 3.911, "c": 13.182, "beta": 90}, "sites": [["Np", "1a", 0, 0, 0], ["Np", "1a", 0.0003, 0, 0.4787], ["Np", "1b", 0.5003, 0.5, 0.479], ["Np", "1b", 0.5001, 0.5, 0.9821], ["H", "1a", 0.3325, 0, 0.9886], ["H", "1a", 0.6678, 0, 0.483], ["H", "1b", 0.1678, 0.5, 0.4831], ["H", "1b", 0.8324, 0.5, 0.9941], ["Br", "1a", 0.3334, 0, 0.6294], ["Br", "1b", 0.834, 0.5, 0.6288], ["Cl", "1a", 0.3338, 0, 0.3455], ["Cl", "1a", 0.6571, 0, 0.1241], ["Cl", "1a", 0.6766, 0, 0.8545], ["Cl", "1b", 0.1569, 0.5, 0.859], ["Cl", "1b", 0.1764, 0.5, 0.1285], ["Cl", "1b", 0.8335, 0.5, 0.3448]], "relaxed_in": "r²SCAN+rVV10", "before_relaxation": {"source": "a calculated one from the Open Quantum Materials Database", "space_group": "P3m1", "cell": {"a": 3.815, "c": 13.594}, "sites": [["Np", "1a", 0, 0, 0], ["Np", "1a", 0, 0, 0.4941], ["H", "1b", "1/3", "2/3", 0.4945], ["H", "1c", "2/3", "1/3", 0.9969], ["Br", "1b", "1/3", "2/3", 0.8542], ["Cl", "1b", "1/3", "2/3", 0.1306], ["Cl", "1c", "2/3", "1/3", 0.3627], ["Cl", "1c", "2/3", "1/3", 0.6253]]}}, "notes_on_the_results": {"notes": ["The crystal's relaxation began in space group P3m1 with 8 atoms in the primitive cell, and didn't keep that symmetry.", "Through their 3 H and 6 Cl, Np1 and Np4 each share faces with 6 Np. Through their 3 H, 3 Br and 3 Cl, Np2 and Np3 each share faces with 6 Np.", "The strongest bonds, judged by their lengths, form layers, and the shortest contact between those is Cl–Cl at 3.62 Å.", "The formation energy is relative to α-Np, H₂ molecules, solid Br₂ and Cl₂ molecules.", "Its opposed Np moments are equal, as in an antiferromagnet, and it counts as ferrimagnetic only because no symmetry relates their sites.", "Against the structure on which the magnetic orders were first compared, the lowest one's relaxation shifts atoms by up to 0.12 Å.", "The band gap is direct, at the zone-boundary point k = (0.5, 0, −0.5). Both edges of the gap belong to the spin of the negative moments. The valence bands are as high at Γ, to within 0.01 eV. r²SCAN puts the filled 5f levels of neptunium too high and the empty ones too low, so the real gap may be much wider than r²SCAN's, as it was by 1.5 to 2 eV in our tests of three dioxides. Here k is in the reciprocal axes of the conventional cell."]}, "run_times": {"relaxation_and_ground_state": ["The learned potential PET-OMat, first guess at the structure, which DFT may not use (8 atoms): 7 s on 4 vCPUs (AMD EPYC).", "r²SCAN+rVV10 single point, 7 runs (spin-polarised): from 36 s (8 atoms, 72 k-points, light settings) to 1.9 min (8 atoms, 72 k-points) on 4 vCPUs (Intel Xeon), summing to 8.2 min.", "r²SCAN+rVV10 single point, 10 runs (spin-polarised): from 53 s (16 atoms, 36 k-points, light settings) to 6.7 min (32 atoms, 24 k-points, light settings) on 16 vCPUs, summing to 19 min.", "r²SCAN+rVV10 relaxation, 8 runs (8 atoms, spin-polarised): from 36 s (72 k-points, 2 steps) to 5.7 min (676 k-points, 7 steps) on 16 vCPUs (Intel Xeon), summing to 24 min.", "r²SCAN+rVV10 relaxation, 4 runs (spin-polarised): from 15 min (16 atoms, 144 k-points, 6 steps) to 55 min (32 atoms, 72 k-points, 7 steps) on 32 vCPUs, summing to 2.3 h.", "r²SCAN+rVV10 relaxation, with its SCF unconverged, 3 runs (spin-polarised): from 7.1 min (16 atoms, 144 k-points) to 14 min (32 atoms, 72 k-points) on 16 vCPUs (Intel Xeon), summing to 31 min.", "r²SCAN+rVV10 single point with band energies, 3 runs (16 atoms, spin-polarised): from 3.3 min (24 k-points, bands at 13 k-points) to 9.2 min (144 k-points, bands at 63 k-points) on 16 vCPUs (Intel Xeon), summing to 22 min.", "r²SCAN+rVV10+SOC single point with band energies, 2 runs (16 atoms, 24 k-points): 11 min (bands at 13 k-points) and 26 min (with a search for the band edges over many further k-points) on 16 vCPUs (Intel Xeon).", "Together these used 109 vCPU-hours."]}}